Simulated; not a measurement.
{"formula": "PrBO3", "space_group": "Pnma", "property": "point defect", "of": {"defect": "Mg on Pr's site"}, "method": {"name": "r²SCAN supercell at one k-point, searched from several starting structures in PBEsol, corrected for its size, and set against HSE06's band edges", "program": "VASP 6.6.1, with our DFT code for the band edges and the permittivity, and pydefect 0.10.1 for the correction", "known_error": "Twenty-four acceptors' levels were 0.26 eV from measured ones on average, and mostly too deep; formation energies were 0.5 eV off for Schottky and Frenkel pairs, nearly all in halides, and a like calculation of neutral oxygen vacancies was 0.8 eV off."}, "notes": ["Charges from +1 to −1 were calculated, in a supercell of 80 atoms whose images lie 10.1 Å apart. There, at one mean-value k-point, away from Γ, VASP relaxed ten defect structures with PBEsol, and then, with r²SCAN, the best at each charge that the defect held. A relaxation stops, often at its first step in the second functional, once it is predicted to gain under 4 meV more in the first or 8 meV in the second, and that gain is counted. One that runs out of steps may have up to 50 meV left. The size correction (after Kumagai and Oba) uses a static permittivity of 11.2 to 14.6 by axis.", "Aligned by the mean electrostatic potential, HSE06's valence-band top lies 0.80 eV below r²SCAN's, and its conduction-band bottom 0.31 eV above r²SCAN's, whose gap is 5.24 eV with the supercell's settings. The 4f electrons of Pr are held in the core, so any band edge, level or trapping that they would bring is left out. Unless it is said below, a deep level stays put while those edges move, so its depth changes by that edge's shift.", "The competing phases have Pr only as trivalent, so a real phase with another valence could raise the defect's least cost.", "A real Pr ion may take a hole itself, and turn tetravalent, so a state or level that has holes on other atoms may not be real.", "The remaining notes are on the crystal's structure and ground state.", "Pr is calculated as trivalent, with its 4f electrons held in the core, so their moment and levels are left out. Its PAW file is pslibrary's, regenerated with an added f projector that was set by agreement with VASP.", "Pr's filled 4f level can really lie above the anions' bands, and narrow the gap greatly.", "The gap in r²SCAN is usually too narrow, unless a real 4f level lies inside it."], "caution": "Some of these results are doubtful; see the notes after them.", "structure": {"cell": {"a": 5.799, "b": 5.074, "c": 8.178}, "sites": [["Pr", "4c", 0.2428, 0.25, 0.0846], ["B", "4c", 0.0837, 0.25, 0.7384], ["O", "4c", 0.0992, 0.25, 0.5717], ["O", "8d", 0.0878, 0.0167, 0.8234]], "relaxed_in": "r²SCAN", "starting_structure": "a calculated one from the Materials Project"}, "values": {"host_band_gap_eV": 6.34, "stable_charges": [1, 0, -1], "transition_levels": [{"charges": "+1/0", "above_valence_band_eV": 0.79, "below_conduction_band_eV": 5.55}, {"charges": "0/-1", "above_valence_band_eV": 0.96, "below_conduction_band_eV": 5.38}], "formation_energy_with_fermi_level_at_valence_band_top_eV": {"+1": 2.45, "0": 3.24, "-1": 4.2}, "formation_energy_with_fermi_level_in_mid_gap_eV": 1.03, "growth_for_these_energies": {"favours_the_defect": "most", "chemical_potentials_from_elements_at_0_K_eV": {"Mg": -4.97, "Pr": -7.98}, "in_equilibrium_with": ["O₂ gas at 1000 K and 1 bar", "solid Mg₂B₂O₅ from the Materials Project"]}, "unpaired_electrons_outside_4f_shells": {"+1": 0, "0": 1, "-1": 0}, "capture_of_a_carrier": {"charge_before": 0, "captures": "electron", "zero_phonon_line_eV": 5.38, "relaxation_energy_eV": 1.26, "mean_phonon_energy_meV": 70, "huang_rhys_factor": null, "classical_barrier_to_nonradiative_capture_eV": 3.38, "emission_peak_if_radiative_eV": 4.12, "emission_width_at_300_K_eV": 0.75}}, "ground_state": {"method": "r²SCAN", "program": "our DFT code", "energy_above_hull_meV_per_atom": 0, "magnetic_order_without_4f_moments": "none"}, "notes_on_the_results": {"notes": ["At a charge of −1, it has 5 O at 2.07 to 2.32 Å and 1 B at 2.53 Å, where Pr had 9 O at 2.43 to 2.70 Å (of which 4 O are now 3.11 to 3.56 Å away), and lies 0.8 Å off the site. At a charge of 0, with one unpaired electron and 47% of the atoms' spin on one O, it has 5 O at 2.13 to 2.16 Å, where Pr had 9 O at 2.43 to 2.70 Å (of which 4 O are now 2.96 to 3.24 Å away), and lies 0.5 Å off the site, and one O atom has moved 0.7 Å towards the defect's site. At a charge of +1, it has 6 O at 2.00 to 2.71 Å, where Pr had 9 O at 2.43 to 2.70 Å (of which 3 O are now 2.93 to 3.50 Å away), and lies 0.8 Å off the site, and 2 O atoms have moved 0.9 to 1.1 Å towards the defect's site, and two O have formed a bond of 1.51 Å.", "At a charge of 0 the defect can capture an electron from the conduction-band bottom, which frees 5.38 eV. The atoms then move, by 7.1 amu^½ Å in mass-weighted distance, and give 1.26 eV to phonons, so the emission peaks at 4.12 eV. Of that relaxation, 0.42 eV is the correction for the cell's size, mostly for the ions' polarisation beyond it. The motion and its forces are only those within the cell. By the forces that set off that motion, the phonons' mean energy is 70 meV, and so the Huang–Rhys factor is 18. That makes the band 0.70 eV wide at half its height in the cold, and 0.75 eV at 300 K. The two states' parabolas cross 3.4 eV up, which is the classical barrier to capture without light. Any error in HSE06's gap passes into these energies. Stiff modes rule the phonons' mean energy, and far softer ones the atoms' motion, so that Huang–Rhys factor can't be trusted. The electron is taken from its band's edge, though by this method it first traps itself in this crystal, by 0.69 eV, which would lower the zero-phonon line by as much. In our tests in GaN, this method's emission peaks were 0.15 to 0.9 eV too low.", "O₂ is taken as no richer than at 1000 K and 1 bar, and all else is at 0 K. With the Fermi level less than 2.14 eV below the conduction-band bottom its energy is below zero, so it would form until it had pushed the Fermi level back.", "The level (+1/0) lies inside r²SCAN's own valence band, and would leave the gap if it moved with that edge to HSE06's. The charge 0 is stable by only 0.09 eV, which is within this method's error, so it may not be stable at all. This Mg has no valence electron left to give once the defect's charge is −1, so at +1 the further holes are on the host's atoms. Only the nearest neighbours are listed, so longer bonds may be left out. HSE06 often makes so wide a gap too narrow, by a few tenths of an eV or, in the widest, by over 2 eV, so levels may lie further from one edge or both than is given, and one just inside the true gap may be missed. The edges' error also passes into the formation energies of charged states, and of those with a shallow or localised carrier.", "The remaining notes are on the crystal's structure and ground state.", "Only estimates put some other structures of this formula higher, so one may still be lower. They rest on stored DFT results in VASP's r²SCAN, shifted by a fit to the scale of our DFT code's r²SCAN. Only the shift depends on structures that a learned potential relaxed."]}, "run_times": {"this_property": ["Our DFT code, r²SCAN single point (20 atoms, 36 k-points): 9 s on 4 vCPUs (AMD EPYC).", "Our DFT code, HSE06 single point with band energies (20 atoms, 24 k-points, bands at 1 k-point): 40 s on 16 vCPUs (AMD EPYC).", "Our DFT code, r²SCAN single point with band energies (20 atoms, 90 k-points, bands at 4 k-points): 12 s on 4 vCPUs (AMD EPYC).", "Our DFT code, r²SCAN DFPT Γ-point phonons, permittivity and Born charges with their ground state (20 atoms, 36 k-points, 144-point k-mesh for the field's response in a reduced basis): 3.3 min on 16 vCPUs (AMD EPYC).", "pydefect, finite-size charge corrections, 11 runs: 2 to 4 s each on 4 vCPUs, summing to 28 s.", "Its runs, timed or not, include those on the perfect crystal, and any on an element, but not those behind its hull of competing phases."]}}